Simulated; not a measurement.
{"material": "amorphous SiO₂/largely crystalline HfO₂ with an oxide layer of 75% Sc and 25% Mo", "family": "dipole layers between amorphous silica and largely crystalline hafnia", "design": {"dopant": "Sc", "codopant": "Mo", "share": 25}, "added_cations_1e14_per_cm2": {"Mo": 1.81, "Sc": 5.44}, "method": "Learned potentials made this structure. NEP89 quenched the two films, and PET-MAD relaxed them, and then, with every mass set to 25 u, melted the middle of the stack at 5000 K, held it at 3200 K for 4.5 ps, cooled it to 1400 K in 9 ps and then to 100 K, and relaxed it. r²SCAN at 500 eV (PAW, Γ point, dipole correction) then relaxed it for up to 12 steps, towards 0.12 eV/Å. Atoms tagged 0 stayed where the potentials put them, and those tagged 2 moved as one body. The undoped stacks' and crystalline oxides' values were calculated beforehand in the DFT code, with the same PAW files. A threshold shift is the vacuum step of a blank, which is the same stack with a layer of HfO₂, less this stack's.", "check_against_measurements": "This method missed its check: for six elements, differences between mean shifts were 0.32 V off, where 0.25 was allowed and predicting no change gives 0.44. That supports a large change's direction, and not its size. The other quantities are unchecked. No measured shift was compared for Mo. Measured with Sc alone, in other stacks: −0.05 V for a whole film of its oxide, with fixed charge taken out (Adachi et al., ECS Transactions 11(4), 157, 2007).", "limits": "There is no silicon channel, gate metal or fixed charge, and the layer was put at the interface by hand. The potentials have no explicit long-range electrostatics. PET-MAD's energies favour large dipoles more than r²SCAN's do, so it probably exaggerates differences between layers. The slab's free faces can set its gap. The melt's height is fixed by an assumed volume for each oxide, which the added thickness mostly repeats.", "note": "This is one small glass. Its step scatters from glass to glass by 0.6 to 1.2 V, depending on the layer, so only the mean of many is a prediction. A state's shares are as the DFT code divides it among the atoms, and another division would give other shares.", "zero_of_the_shifts": "The blank only adds HfO₂ to HfO₂, which should shift nothing, yet its vacuum step lies 0.26 ± 0.05 V from that of the stack with no layer, for an unknown cause. So the zero of these shifts is unsure by about that much, and those from the blank were mostly more negative than the measured ones. This layer's mean shift is negative from the blank and positive from the stack with no layer, so the calculation doesn't show which way it moves a threshold.", "threshold_shift_of_all_cells_V": {"mean": -0.052, "standard_error": 0.078, "cells": 125, "mean_from_the_stack_with_no_layer": 0.204}, "r2SCAN": {"vacuum_step_hafnia_less_silica_eV": -1.489, "slab_gap_eV": 2.63, "highest_filled_state_shares": {"O": 0.95, "Si": 0.04, "Hf": 0.0, "Mo": 0.0, "Sc": 0.01}, "lowest_empty_state_shares": {"O": 0.4, "Si": 0.01, "Hf": 0.02, "Mo": 0.56, "Sc": 0.01}, "threshold_shift_V": 0.123, "largest_force_left_eV_per_angstrom": 0.058, "dopants": {"Mo": {"effective_coordination_number": 4.05, "oxygen_bond_angstrom": 1.81, "share_of_its_oxygens_on_Si": 0.2, "share_of_its_oxygens_on_Hf": 0.4}, "Sc": {"effective_coordination_number": 4.48, "oxygen_bond_angstrom": 2.054, "share_of_its_oxygens_on_Si": 0.5, "share_of_its_oxygens_on_Hf": 0.45}}, "Si_O_Si_bridges": 42, "oxygens_on_one_Si": 12, "O_O_bonds": 0}, "structure_from_the_learned_potentials": {"cell_angstrom": [10.5, 10.5, 29.0], "elements": "O O O O O Si Si O Si Si Si Si O O O O O O Si O O O Si O Si Si O Si Si O O O O O O Si O O O O Si O O O O Si Si Si O O O Si Si Si O O O O O O O Si O O O Si O O Si Si O O Hf O O O Hf Hf O O O O Hf O O Hf O O Hf O Hf O O O Hf O O O O O Hf Hf O O O O O O O Hf O O O O O O O Hf Hf Hf Hf O O O O O Hf O O Hf Hf O O Hf Hf O O Hf Hf O Hf Hf O O O Mo O O Mo O O O O O Sc Sc Sc O Sc O Sc O O O O O Sc", "tags": "00011101110100101100001110110011101000110001010010101100001001111000111112211211212111211122221112222112222221121112112221112222221211211211122111111111111111111111111", "positions_angstrom": [[0.65, 7.372, 8.498], [7.923, 1.244, 8.727], [8.606, 9.774, 5.714], [9.783, 8.934, 15.95], [3.134, 0.002, 10.649], [8.174, 6.646, 9.78], [7.054, 9.508, 6.157], [7.126, 6.496, 10.978], [8.052, 2.837, 9.088], [6.306, 6.056, 12.326], [3.577, 5.791, 7.089], [2.564, 7.878, 15.002], [9.646, 9.429, 8.022], [1.666, 3.479, 5.162], [9.014, 8.008, 10.008], [0.365, 2.667, 7.26], [1.347, 4.282, 10.22], [2.574, 6.583, 10.904], [6.63, 6.561, 6.892], [2.725, 1.775, 6.784], [2.504, 6.864, 6.49], [7.392, 6.573, 8.337], [0.722, 9.649, 16.343], [1.31, 1.542, 11.458], [5.434, 3.623, 10.895], [6.426, 0.661, 8.464], [4.938, 10.432, 12.384], [10.219, 4.31, 10.502], [10.016, 9.482, 6.454], [9.395, 3.806, 5.389], [9.401, 3.0, 9.991], [9.352, 5.51, 9.888], [6.096, 4.418, 12.142], [0.58, 0.2, 6.271], [5.64, 0.302, 9.806], [1.262, 1.297, 7.273], [8.175, 3.65, 7.702], [7.003, 2.709, 5.463], [6.665, 3.321, 9.843], [4.143, 4.449, 10.367], [0.353, 3.848, 6.114], [1.536, 0.612, 8.702], [5.041, 6.431, 7.181], [5.93, 3.057, 16.453], [3.737, 4.37, 6.343], [3.251, 6.45, 12.396], [5.783, 1.675, 5.772], [3.136, 2.977, 5.778], [10.301, 4.322, 12.146], [4.432, 2.27, 5.045], [1.801, 9.389, 15.02], [7.929, 3.869, 6.116], [2.727, 5.195, 10.058], [1.563, 0.395, 10.329], [6.676, 9.743, 7.73], [6.801, 7.912, 5.987], [5.627, 1.62, 7.407], [6.175, 0.134, 5.33], [4.819, 6.665, 12.182], [0.434, 5.36, 6.73], [0.163, 8.031, 6.037], [10.314, 8.6, 9.251], [0.64, 9.512, 10.342], [6.918, 6.592, 13.684], [2.89, 7.713, 13.415], [0.928, 6.899, 6.943], [2.892, 5.455, 8.52], [7.207, 5.324, 6.005], [4.592, 0.626, 10.965], [9.815, 5.047, 13.585], [2.752, 4.953, 12.792], [0.663, 3.66, 17.053], [10.024, 2.204, 18.29], [1.45, 10.451, 21.942], [10.194, 8.056, 23.952], [6.616, 5.926, 20.27], [6.655, 7.226, 18.503], [3.197, 1.368, 22.425], [1.481, 1.412, 18.571], [10.122, 1.147, 20.278], [6.698, 10.498, 23.897], [10.467, 3.883, 19.48], [10.195, 6.616, 22.428], [3.106, 9.07, 19.749], [3.314, 2.51, 16.649], [8.64, 4.962, 19.828], [4.946, 7.731, 22.138], [7.335, 9.33, 14.696], [1.395, 10.257, 19.78], [4.844, 0.889, 18.294], [4.946, 9.204, 23.527], [8.457, 5.202, 21.943], [3.196, 10.499, 23.898], [8.443, 7.728, 22.14], [3.37, 2.238, 18.697], [3.321, 1.034, 20.351], [6.958, 7.631, 16.578], [6.692, 8.057, 23.955], [4.946, 2.482, 22.135], [6.698, 5.247, 23.897], [4.947, 3.954, 23.526], [1.362, 5.284, 19.813], [5.02, 8.747, 18.174], [10.199, 5.248, 23.902], [3.197, 5.249, 23.9], [3.197, 8.058, 23.953], [8.458, 10.451, 21.943], [1.449, 5.201, 21.943], [10.199, 10.496, 23.9], [8.603, 0.225, 15.974], [8.145, 3.146, 19.049], [8.447, 2.48, 22.14], [3.127, 6.453, 20.209], [10.307, 9.082, 19.821], [1.592, 9.133, 17.638], [1.446, 7.729, 22.142], [8.674, 0.523, 18.222], [3.217, 7.694, 18.242], [3.195, 6.619, 22.427], [6.694, 6.618, 22.428], [1.447, 9.204, 23.528], [4.82, 6.229, 18.279], [5.302, 3.289, 19.019], [1.581, 6.698, 15.417], [4.951, 10.455, 21.942], [10.198, 2.807, 23.949], [8.447, 9.203, 23.527], [6.695, 2.808, 23.951], [1.449, 2.479, 22.138], [1.449, 3.953, 23.527], [8.611, 10.042, 19.942], [3.199, 2.807, 23.952], [6.955, 8.83, 19.751], [4.741, 4.992, 19.847], [6.696, 1.37, 22.427], [10.202, 6.282, 20.373], [6.71, 0.33, 16.704], [8.45, 3.953, 23.527], [5.035, 10.118, 19.799], [6.699, 0.938, 20.154], [6.748, 1.94, 18.141], [10.198, 1.366, 22.426], [4.948, 5.204, 21.941], [2.916, 3.916, 19.718], [0.171, 0.68, 16.42], [4.421, 2.966, 15.3], [4.623, 10.356, 14.905], [0.614, 4.411, 14.477], [0.718, 5.252, 16.287], [8.541, 2.339, 16.655], [4.706, 2.216, 11.26], [8.312, 6.174, 18.389], [4.138, 4.599, 15.026], [8.156, 1.227, 14.273], [1.756, 3.279, 12.78], [5.642, 9.138, 16.217], [8.228, 7.461, 14.879], [9.695, 6.622, 13.664], [3.225, 0.137, 13.687], [9.635, 5.818, 16.318], [7.538, 2.986, 15.014], [3.735, 7.932, 16.112], [8.492, 4.314, 14.065], [5.718, 2.306, 14.078], [1.681, 6.061, 17.897], [2.992, 2.114, 13.952], [6.341, 0.346, 13.819]]}, "structure_after_r2SCAN": {"cell_angstrom": [10.5, 10.5, 29.0], "elements": "O O O O O Si Si O Si Si Si Si O O O O O O Si O O O Si O Si Si O Si Si O O O O O O Si O O O O Si O O O O Si Si Si O O O Si Si Si O O O O O O O Si O O O Si O O Si Si O O Hf O O O Hf Hf O O O O Hf O O Hf O O Hf O Hf O O O Hf O O O O O Hf Hf O O O O O O O Hf O O O O O O O Hf Hf Hf Hf O O O O O Hf O O Hf Hf O O Hf Hf O O Hf Hf O Hf Hf O O O Mo O O Mo O O O O O Sc Sc Sc O Sc O Sc O O O O O Sc", "tags": "00011101110100101100001110110011101000110001010010101100001001111000111112211211212111211122221112222112222221121112112221112222221211211211122111111111111111111111111", "positions_angstrom": [[0.65, 7.372, 8.498], [7.923, 1.244, 8.727], [8.606, 9.774, 5.714], [9.66, 8.038, 15.974], [3.089, -0.221, 10.62], [8.162, 6.534, 9.792], [7.054, 9.508, 6.157], [7.108, 6.274, 10.981], [7.975, 2.817, 9.063], [6.269, 5.682, 12.262], [3.577, 5.791, 7.089], [2.434, 7.085, 15.059], [9.646, 9.429, 8.022], [1.666, 3.479, 5.162], [8.968, 7.923, 10.007], [0.365, 2.667, 7.26], [1.235, 4.071, 9.939], [2.468, 6.147, 11.003], [6.63, 6.561, 6.892], [2.725, 1.775, 6.784], [2.504, 6.864, 6.49], [7.392, 6.573, 8.337], [0.586, 8.744, 16.394], [1.288, 1.379, 11.426], [5.302, 3.312, 10.825], [6.426, 0.661, 8.464], [4.912, 9.965, 12.282], [10.199, 4.153, 10.47], [10.016, 9.482, 6.454], [9.395, 3.806, 5.389], [9.263, 2.921, 10.02], [9.36, 5.425, 9.934], [6.017, 4.079, 12.04], [0.58, 0.2, 6.271], [5.61, 0.216, 9.77], [1.262, 1.297, 7.273], [8.175, 3.65, 7.702], [7.003, 2.709, 5.463], [6.503, 3.144, 9.721], [3.996, 4.058, 10.237], [0.353, 3.848, 6.114], [1.536, 0.612, 8.702], [5.041, 6.431, 7.181], [5.873, 2.221, 16.528], [3.737, 4.37, 6.343], [3.252, 5.915, 12.411], [5.783, 1.675, 5.772], [3.136, 2.977, 5.778], [10.414, 3.977, 12.081], [4.432, 2.27, 5.045], [1.674, 8.577, 15.115], [7.929, 3.869, 6.116], [2.635, 4.908, 9.966], [1.549, 0.264, 10.29], [6.676, 9.743, 7.73], [6.801, 7.912, 5.987], [5.627, 1.62, 7.407], [6.175, 0.134, 5.33], [4.785, 6.322, 12.141], [0.434, 5.36, 6.73], [0.163, 8.031, 6.037], [10.253, 8.543, 9.238], [0.587, 9.431, 10.326], [6.877, 5.975, 13.682], [2.823, 7.102, 13.483], [0.928, 6.899, 6.943], [2.892, 5.455, 8.52], [7.207, 5.324, 6.005], [4.564, 0.35, 10.97], [9.796, 4.319, 13.576], [2.888, 4.397, 12.814], [0.611, 2.698, 16.985], [9.901, 1.139, 18.269], [1.282, 9.226, 21.941], [10.027, 6.831, 23.951], [6.457, 4.822, 20.274], [6.504, 6.13, 18.465], [3.03, 0.143, 22.424], [1.34, 0.33, 18.598], [9.976, -0.004, 20.274], [6.531, 9.273, 23.896], [10.328, 2.806, 19.397], [10.028, 5.391, 22.428], [2.948, 7.927, 19.75], [3.288, 1.415, 16.656], [8.474, 3.837, 19.808], [4.778, 6.506, 22.137], [7.274, 8.511, 14.725], [1.22, 9.125, 19.756], [4.715, -0.229, 18.294], [4.779, 7.979, 23.526], [8.29, 3.977, 21.942], [3.029, 9.274, 23.897], [8.276, 6.503, 22.14], [3.22, 1.112, 18.696], [3.176, -0.122, 20.339], [6.864, 6.756, 16.61], [6.525, 6.832, 23.954], [4.779, 1.257, 22.134], [6.53, 4.022, 23.896], [4.779, 2.729, 23.525], [1.222, 4.184, 19.809], [4.908, 7.676, 18.192], [10.032, 4.022, 23.901], [3.029, 4.024, 23.899], [3.03, 6.833, 23.952], [8.29, 9.226, 21.942], [1.281, 3.976, 21.942], [10.031, 9.271, 23.899], [8.47, -0.662, 15.965], [8.007, 1.996, 19.147], [8.279, 1.254, 22.139], [2.989, 5.299, 20.247], [10.123, 7.957, 19.778], [1.415, 8.155, 17.679], [1.278, 6.504, 22.141], [8.482, -0.526, 18.191], [3.105, 6.636, 18.218], [3.028, 5.394, 22.426], [6.527, 5.393, 22.428], [1.279, 7.979, 23.527], [4.667, 5.152, 18.264], [5.141, 2.174, 19.057], [1.508, 5.853, 15.453], [4.784, 9.23, 21.941], [10.031, 1.582, 23.948], [8.28, 7.978, 23.526], [6.527, 1.583, 23.95], [1.282, 1.254, 22.137], [1.282, 2.728, 23.526], [8.452, 8.951, 19.909], [3.031, 1.582, 23.951], [6.85, 7.689, 19.743], [4.583, 3.896, 19.838], [6.528, 0.144, 22.426], [10.028, 5.137, 20.358], [6.544, -0.517, 16.615], [8.282, 2.728, 23.526], [4.888, 9.002, 19.804], [6.536, -0.202, 20.18], [6.59, 0.92, 18.167], [10.03, 0.141, 22.425], [4.78, 3.979, 21.94], [2.756, 2.811, 19.659], [0.026, -0.227, 16.49], [4.376, 2.081, 15.386], [4.572, 9.403, 14.78], [0.602, 3.606, 14.422], [0.686, 4.319, 16.295], [8.448, 1.417, 16.692], [4.643, 1.922, 11.355], [8.047, 4.915, 18.284], [3.939, 3.701, 15.199], [8.085, 0.412, 14.288], [1.861, 2.716, 12.883], [5.525, 8.246, 16.227], [8.191, 6.674, 14.964], [9.647, 5.874, 13.806], [3.198, -0.669, 13.596], [9.6, 4.869, 16.344], [7.525, 2.179, 15.042], [3.628, 7.083, 16.148], [8.519, 3.447, 13.968], [5.692, 1.515, 14.139], [1.596, 5.061, 17.929], [2.988, 1.295, 13.941], [6.303, -0.462, 13.803]]}, "run_times": ["melt and quench of 2 cells with the learned potential PET-MAD, 64 runs (167 atoms): 2,486 to 5,265 s each on 4 vCPUs (AMD EPYC, Intel Xeon).", "r²SCAN relaxation, 127 runs (167 atoms): 100 to 968 s each on 16 vCPUs (AMD EPYC, Intel Xeon).", "HSE06 single point, 4 runs (167 atoms): 435 to 449 s each on 16 vCPUs (AMD EPYC)."]}